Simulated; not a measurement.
{"formula": "C18H22Cl4N10O3Re2", "space_group": "C2/m", "property": "effective masses", "method": {"name": "r²SCAN+rVV10 without spin–orbit coupling or phonons, as the bare bands' conductivity masses, averaged over each edge's carriers at 300 K", "program": "The DFT code and BoltzTraP2 26.3.1"}, "notes": ["A carrier's mass is the harmonic mean over directions.", "The distance to the next band is the least at one k-point, among the states within 0.1 eV of the edge.", "A density-of-states mass gives the effective density of states at 300 K, and can lie under the conductivity mass where a band isn't parabolic.", "Spin–orbit coupling on its heavy atoms can change the masses markedly.", "Values are capped at 50 mₑ. A heavier mass is only rough, and the interpolation's noise can make it far too light.", "Coordinates of k are in the reciprocal axes of the conventional cell."], "caution": "Some of these results are doubtful; see the notes after them.", "structure": {"cell": {"a": 14.939, "b": 10.677, "c": 8.489, "beta": 95.77}, "sites": [["Re", "4i", 0.1257, 0, 0.9696], ["C", "4i", 0.0955, 0, 0.356], ["C", "4i", 0.3861, 0, 0.3225], ["C", "4i", 0.4578, 0, 0.2203], ["C", "8j", 0.156, 0.2164, 0.3876], ["C", "8j", 0.1632, 0.257, 0.1345], ["C", "8j", 0.1754, 0.3104, 0.2844], ["O", "2a", 0, 0, 0], ["O", "4i", 0.2388, 0, 0.9588], ["N", "4i", 0.3295, 0, 0.4058], ["N", "8j", 0.1355, 0.1131, 0.3014], ["N", "8j", 0.1376, 0.1374, 0.1446], ["H", "4i", 0.0239, 0, 0.3162], ["H", "4i", 0.1056, 0, 0.4851], ["H", "4i", 0.4773, 0, 0.7079], ["H", "8j", 0.0467, 0.4159, 0.8531], ["H", "8j", 0.1548, 0.2152, 0.5144], ["H", "8j", 0.1726, 0.2965, 0.0205], ["H", "8j", 0.1976, 0.4035, 0.3156], ["Cl", "8j", 0.093, 0.1601, 0.7719]], "relaxed_in": "r²SCAN+rVV10", "starting_structure": "a measured one from the Crystallography Open Database"}, "values": {"electron_mass_mₑ": 31, "electron_masses_by_direction_mₑ": {"at 20° from [101]": 16, "along b": 47, "at 11° from [10−1]": "over 50"}, "electron_density_of_states_mass_mₑ": 13, "effective_density_of_conduction_states_at_300_K_per_cm3": 1.2e+21, "conduction_bottom_at": "zone-boundary point k = (1, 0, −0.5)", "distance_to_the_next_conduction_band_eV": 0.0, "hole_mass_mₑ": 37, "hole_masses_by_direction_mₑ": {"along c": 17, "along b": 43, "normal to the bc plane": "over 50"}, "hole_density_of_states_mass_mₑ": 14, "effective_density_of_valence_states_at_300_K_per_cm3": 1.3e+21, "valence_top_at": "zone-boundary point k = (0.5, 0.5, −0.5)", "distance_to_the_next_valence_band_eV": 0.07}, "ground_state": {"method": "r²SCAN+rVV10", "program": "dft", "energy_above_hull_meV_per_atom": 286, "magnetic_order": "none"}, "notes_on_the_results": {"notes": ["Electrons, whose edge lies at the zone-boundary point k = (1, 0, −0.5): 15.9 mₑ at 20° from [101], 46.9 along b and 83 at 11° from [10−1], with a harmonic mean of 31.1. Their density-of-states mass, with all bands and valleys, is 13.3 mₑ. At the edge's own wavevector, the next band lies 0.10 eV higher. Among the states within 0.1 eV of the edge, that vertical distance falls to zero.", "Holes, whose edge lies at the zone-boundary point k = (0.5, 0.5, −0.5): 17.3 mₑ along c, 43.2 along b and 14000 normal to the bc plane, with a harmonic mean of 37.1. Their density-of-states mass, with all bands and valleys, is 13.6 mₑ. At the edge's own wavevector, the next band lies 0.07 eV lower. Among the states within 0.1 eV of the edge, that vertical distance is no smaller.", "With spin–orbit coupling the conduction bottom is at Γ, so the electrons' masses may differ from these.", "The gap of these bands, 1.49 eV, is well under HSE06's with spin–orbit coupling, 2.56, so their edges may be other states than the real ones, or have other shapes.", "The remaining notes are on the crystal's structure and ground state.", "In our tests on crystals of molecules, so narrow a gap in r²SCAN+rVV10 was typically 25 to 40% narrower than HSE06's."], "on_the_method": {"known_error": "We have no test on crystals of molecules or on bands as narrow as its electrons' and holes', whose masses depend strongly on the functional, and whose real carriers often hop as small polarons."}}, "run_times": {"this_property": ["r²SCAN+rVV10 single point with band energies, 5 runs (59 atoms, 18 k-points): from 7 s (bands at 1 k-point) to 53 s (bands at 320 k-points) on 16 vCPUs (AMD EPYC), summing to 2.4 min.", "BoltzTraP2, band interpolation and Boltzmann transport (59 atoms, 4 bands, 100 irreducible k-points): 4 s on 4 vCPUs (AMD EPYC).", "Together these used 38 vCPU-minutes."]}}